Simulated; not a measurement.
{"formula": "Ba2AcNbO6", "space_group": "R-3", "property": "electric field gradients and quadrupole couplings", "method": {"name": "r²SCAN", "program": "dft", "known_error": "In our tests on 74 crystals, 83 quadrupole couplings of various elements lay typically 10% from the measured ones, and within 25% four times in five, though small ones can be far off."}, "notes": ["The gradients are for atoms at rest. Vzz is the tensor's principal value of largest size. A coupling is the size of eQVzz/h, for the isotope's tabulated quadrupole moment Q (Stone, IAEA, INDC(NDS)-0833, 2021).", "We haven't compared a gradient at Ac with measurement, so the known error doesn't cover it.", "The values leave out spin–orbit coupling.", "The remaining notes are on the crystal's structure and ground state.", "In a wide-gap oxide of Ti, V, Nb, Ta, Mo or W, the gap in r²SCAN is typically 0 to 15% below the measured edge of absorption, by our tests.", "With spin–orbit coupling a gap in r²SCAN is usually too narrow, so it needn't be nearer the real one than the gap without."], "caution": "Some of these results are doubtful; see the notes after them.", "structure": {"cell": {"a": 6.256, "c": 14.855}, "sites": [["Ba", "6c", 0, 0, 0.2554], ["Ac", "3a", 0, 0, 0], ["Nb", "3b", 0, 0, 0.5], ["O", "18f", 0.0425, 0.4485, 0.2447]], "relaxed_in": "r²SCAN", "starting_structure": "a guess, made by putting other elements into another crystal's structure, and relaxing or resizing it with learned potentials"}, "values": {"sites": {"Ba": {"Vzz_1e21_V_per_m2": 7.6, "asymmetry": 0.0, "isotope": "137Ba", "quadrupole_coupling_size_MHz": 43.4, "highest_NQR_line_MHz": 21.7}, "Ac": {"Vzz_1e21_V_per_m2": 25.3, "asymmetry": 0.0}, "Nb": {"Vzz_1e21_V_per_m2": 0.39, "asymmetry": 0.0, "Vzz_axis": "along c", "isotope": "93Nb", "quadrupole_coupling_size_MHz": 3.03, "highest_NQR_line_MHz": 0.504}, "O": {"Vzz_1e21_V_per_m2": -1.52, "asymmetry": 0.86, "isotope": "17O", "quadrupole_coupling_size_MHz": 0.941, "highest_NQR_line_MHz": 0.255}}}, "ground_state": {"method": "r²SCAN", "program": "dft", "energy_above_hull_meV_per_atom": 15, "magnetic_order": "none"}, "notes_on_the_results": {"notes": ["By Löwdin's projections, Nb's d orbitals hold 3.02 electrons, and dxy + dx²−y² − (dxz + dyz)/2 − dz² is −0.01, with z along the axis of Vzz. These counts move charge from anions to cations, so they compare only between sites with like neighbours, and to about 0.03 electron. A positive imbalance makes Vzz more positive, but uneven p orbitals, which aren't counted, often outweigh it.", "Where the asymmetry is near 1, Vzz's sign and axis say little."]}, "run_times": {"this_property": ["r²SCAN single point with electric field gradients (10 atoms, 6×6×6 k-mesh): 24 s on 4 vCPUs (Intel Xeon).", "r²SCAN single point (10 atoms, 6×6×6 k-mesh): 29 s on 4 vCPUs (Intel Xeon).", "Together these used 3.5 vCPU-minutes."]}}